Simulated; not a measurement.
{"formula": "TlCuMnS3", "space_group": "P2_1/m", "property": "magnetic ground state among collinear orders", "method": {"name": "r²SCAN", "program": "dft", "known_error": "On metals of V to Ni other than oxides and halides in our tests, it told rightly whether a magnet has a net moment or is an antiferromagnet in 82 of 96, made strong magnets' net moments 14% too large on average, and gave moments to 13 of 22 that have no magnetic order. Its competing phases and elements may have used any of our builds. Put on one zero, their energies agreed within 0.13 meV per atom in nine of ten, but about one magnetic run in fifty ended in another state."}, "notes": ["The moments are spins alone, and a site's is that within a sphere whose radius is about 0.4 of its atom's shortest bond.", "A label such as S1 counts that element's sites, in the structure's order.", "The values with spin–orbit coupling rest on a further run, with no atom moved and the spins started along c. All the others leave it out.", "The polarisation is averaged over about 0.1 eV.", "Moments that are too large can reverse the polarisation's sign, as they do in iron.", "In our tests r²SCAN made most magnetic metals' net moments too large, a few by over half. A weak moment can be several times too large, and even a large one may not be real.", "Without a U, r²SCAN can turn an insulating sulfide or selenide with moments into a metal, as r²SCAN did GaV₄S₈ in our tests, though most such metals had no gap in HSE06 either."], "caution": "Some of these results are doubtful; see the notes after them.", "structure": {"cell": {"a": 8.103, "b": 3.605, "c": 9.042, "beta": 112.25}, "sites": [["Tl", "2e", 0.272, 0.25, 0.2412], ["Cu", "2e", 0.4226, 0.25, 0.9016], ["Mn", "2e", 0.822, 0.25, 0.3521], ["S", "2e", 0.3727, 0.25, 0.6356], ["S", "2e", 0.7334, 0.25, 0.0665], ["S", "2e", 0.9719, 0.25, 0.6336]], "relaxed_in": "r²SCAN", "starting_structure": "a calculated one from the Alexandria database"}, "values": {"magnetic_order": "ferromagnetic", "kind_of_order_is_decided_in_this_method": false, "net_moment_μB_per_formula_unit": 3.15, "magnetisation_T": 0.3, "site_moments_μB": {"Cu": -0.05, "Mn": 3.32, "S1": -0.08, "S2": -0.06, "S3": -0.15}, "spin_polarisation_at_fermi_level_percent": 63, "with_spin_orbit": {"sizes_of_spin_moments_μB": {"Mn": 3.31}, "net_spin_moment_μB_per_formula_unit": 3.13}, "without_it_on_the_same_k_points": {"sizes_of_spin_moments_μB": {"Mn": 3.31}, "net_spin_moment_μB_per_formula_unit": 3.13}, "list_of_orders": [{"order": "parallel spins", "energy_meV_per_magnetic_atom": 0}, {"order": "spins opposed in none of the Mn–Mn pairs at 3.59 Å, all at 6.77 Å and none at 6.94 Å", "energy_meV_per_magnetic_atom": 1.3}, {"order": "spins opposed in half of the Mn–Mn pairs at 3.59 Å, all at 6.77 Å and none at 6.94 Å", "energy_meV_per_magnetic_atom": 13.7}, {"order": "spins opposed in all of the Mn–Mn pairs at 3.59 Å, all at 6.77 Å and all at 6.94 Å", "energy_meV_per_magnetic_atom": 22}]}, "ground_state": {"method": "r²SCAN", "program": "dft", "energy_above_hull_meV_per_atom": 38}, "notes_on_the_results": {"notes": ["By their coarse meshes of k-points, the list's energies can be several meV off.", "The magnetic order is undecided, since the lowest states are too close to rank with confidence. One of them has opposed spins and no net moment, and the values are for another.", "This is the lowest state found from ten collinear starts. The list's distances and energies, per Mn, are from rougher runs with fewer k-points, on the structure relaxed from parallel spins. With the two compared states relaxed and with the full k-points, the best other state lies 0.2 meV per Mn higher. The list leaves out further states, from +29 up.", "It isn't a half-metal: the minority spin has a gap of 0.64 eV, but the Fermi level lies 0.23 eV below it."]}}